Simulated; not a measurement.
{"formula": "Mg2Mo3O8", "space_group": "P6_3mc", "property": "surface energy and band edges", "of": {"face": "(1 0 -1 2)", "terminations": ["O, with Mo at 0.09 Å beneath it as cut", "O, with MoO2 at 0.59 Å beneath it as cut"]}, "method": {"name": "r²SCAN+U (U = 2.7 eV on Mo) on a slab", "program": "dft"}, "notes": ["The cut breaks 8.5 Mo–O (2.02 to 2.07 Å), 6.0 Mg–O (1.90 to 2.19 Å) and 4.8 Mo–Mo (2.61 Å) bonds per nm², for the two new faces together.", "The slab's two sides differ, so its energy and stress are their means, and any pair of numbers is in the order of the terminations.", "With a U, the d or f electrons at a face may have several states, and no other was sought.", "The slab is bare and stoichiometric. A learned potential (PET-OMat) chose its cut.", "The remaining notes are on the crystal's structure and ground state.", "A real form can lie above another if it is made at high pressure or temperature. DFT can also misrank two forms, as r²SCAN puts rutile above anatase, and hcp Co above bcc.", "In our tests on oxides, the gap in r²SCAN with a U missed measured ones by 0.5 eV on average, and was about as often too wide as too narrow.", "A U works against bonds between atoms of Mo or W, and favours moments in their place: in our tests with r²SCAN, it removed the pairs of MoO₂'s measured structure, and took the real La₂Mo₂O₇ from 9 to 67 meV per atom above the hull. This crystal has such bonds, so its energy above the hull is probably too high."], "caution": "Some of these results are doubtful; see the notes after them.", "values": {"mean_surface_energy_J_per_m2": null, "ionisation_energy_eV": null, "electron_affinity_eV": null}, "structure": {"cell": {"a": 5.762, "c": 10.334}, "sites": [["Mg", "2b", "1/3", "2/3", 0], ["Mg", "2b", "1/3", "2/3", 0.393], ["Mo", "6c", 0.1824, 0.8176, 0.6791], ["O", "2a", 0, 0, 0.0829], ["O", "2b", "1/3", "2/3", 0.8172], ["O", "6c", 0.1691, 0.8309, 0.2714], ["O", "6c", 0.4833, 0.5167, 0.5482]], "relaxed_in": "r²SCAN+U (U = 2.7 eV on Mo)", "starting_structure": "a calculated one from the Materials Project", "slab": {"atoms": 156, "thickness_A": 21.5, "surface_cell": {"a": 5.76, "b": 14.37, "gamma": 90.0}}}, "ground_state": {"method": "r²SCAN+U", "program": "dft", "energy_above_hull_meV_per_atom": 126, "magnetic_order": "none"}, "notes_on_the_results": {"notes": ["As cut, the slab has an electric field inside, from a polar cut or from charge that passes between its sides, and it wasn't relaxed. Another termination of this face needn't have one. Such a field tilts a slab's levels, and makes its energy depend on its thickness. So its figures are unreliable, and none is given as a value.", "The remaining notes are on the crystal's structure and ground state.", "Another structure of this formula, one from our own calculations in space group P6_3mc too but with its atoms arranged differently, lies 58 meV per atom below the crystal."], "on_the_method": {"known_error": "None applies, since it gives no value."}}, "run_times": {"this_property": ["The learned potential PET-OMat, first guess at the structure, which DFT may not use (26 atoms): 8 s on 4 vCPUs (Intel Xeon).", "The learned potential PET-OMat, screening and relaxations of candidate slabs, 7 runs: from 12 s (at most 128 atoms) to 11 min (at most 200 atoms, 6 faces) on 16 vCPUs (AMD EPYC), summing to 30 min.", "r²SCAN+U single point, 28 runs: from 18 s (26 atoms, 72 k-points) to 21 min (182 atoms, 30 k-points, cell with vacuum) on 16 vCPUs (AMD EPYC), summing to 2.2 h.", "r²SCAN+U single point, 4 runs (26 atoms): from 16 s (48 k-points) to 41 s (56 k-points) on 4 vCPUs (AMD EPYC), summing to 2.1 min.", "r²SCAN+U single point, 2 runs (cell with vacuum): 9.4 min (156 atoms, 40 k-points) and 21 min (182 atoms, 30 k-points) on 32 vCPUs (AMD EPYC).", "r²SCAN+U relaxation in a fixed cell, 13 runs (cell with vacuum): from 71 s (78 atoms, 6 k-points, 8 steps) to 16 min (182 atoms, 14 k-points, 9 steps) on 16 vCPUs (AMD EPYC), summing to 88 min.", "r²SCAN+U single point with band energies, 3 runs (cell with vacuum): from 3.4 min (130 atoms, 8 k-points, bands at 18 k-points) to 10 min (130 atoms, 60 k-points, bands at 18 k-points) on 16 vCPUs (AMD EPYC), summing to 17 min.", "r²SCAN+U single point with band energies, 2 runs (26 atoms, bands at 1 k-point): 14 s (32 k-points) and 17 s (48 k-points) on 4 vCPUs (AMD EPYC).", "HSE06 single point with band energies (26 atoms, 48 k-points, bands at 1 k-point): 47 s on 16 vCPUs (AMD EPYC).", "HSE06 single point, 4 runs (cell with vacuum): from 44 min (78 atoms, 8 k-points) to 6.5 h (130 atoms, 8 k-points) on 32 vCPUs, summing to 11 h.", "HSE06 single point (78 atoms, 6 k-points, cell with vacuum): 58 min on 16 vCPUs (AMD EPYC).", "Together these used 459 vCPU-hours.", "These runs were for 8 cuts of its faces together."]}}